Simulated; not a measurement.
{"formula": "Fe3Sn2", "space_group": "R-3m", "property": "sound speeds, the Debye temperature, and rough estimates of the thermal conductivity", "method": {"name": "Christoffel's equation for sound, starting from the crystal as relaxed in PBEsol", "program": "dft", "run_in": "PBEsol", "by_quantity": ["Debye temperature, longitudinal speed of sound, transverse speed of sound: PBEsol, from the elastic constants"], "in_general": "The elastic constants, from strained cells in the ground state's own method, give the speeds and the Debye temperature. Cahill's model gives the conductivity of a glass, and Slack's formula a rough one for the crystal, with no scattering calculated and the anharmonicity guessed from Poisson's ratio. In our test on 51 measured crystals, with r²SCAN's elastic constants, Slack's was typically off by a factor of 2.6, either way. The ground state's own program gives the stresses. Our own scripts fit the elastic constants to them, and apply the published formulas."}, "values": {"longitudinal_sound_speed_of_a_polycrystal_in_km/s": 4.86, "shear_sound_speed_of_a_polycrystal_in_km/s": 2.73, "Debye_mean_of_the_sound_speeds_in_km/s": 3.03, "highest_sound_speed_in_any_direction_in_km/s": 5.17, "lowest_sound_speed_in_any_direction_in_km/s": 2.46, "acoustic_impedance_of_a_polycrystal_in_MRayl": 42.3, "Debye_temperature_from_the_elastic_constants_in_K": 362, "least_lattice_thermal_conductivity_at_300_K_by_Cahill's_model_in_W/(m_K)": 0.84, "lattice_thermal_conductivity_at_300_K_by_Slack's_formula_in_W/(m_K)": null}, "structure": {"cell": {"a": 5.246, "c": 19.439}, "sites": [["Fe", "18h", 0.1599, 0.8401, 0.4471], ["Sn", "6c", 0, 0, 0.1048], ["Sn", "6c", 0, 0, 0.3309]], "relaxed_in": "PBEsol", "starting_structure": "a calculated one from the Materials Project"}, "notes_on_the_results": {"notes": ["Sound, from the elastic constants by the DFT code's PBEsol: in a polycrystal 4.86 km/s lengthwise and 2.73 in shear, from a bulk modulus of 119 GPa, a shear modulus of 64.7 GPa and a density of 8.71 g/cm³. Its acoustic impedance is 42.3 MRayl.", "The three waves' speeds in km/s are 5.14, 2.85 and 2.46 along a; 4.72, 2.64 and 2.64 along c. Over all directions they range from 2.46 to 5.17.", "Debye temperature: 362 K, from a mean speed of 3.03 km/s, which is over the single crystal's directions and weights the slowest waves most.", "Cahill's model gives 0.84 W/(m K) at 300 K for the conductivity that its lattice would have as a glass, which is roughly the least that it could have.", "In PBEsol it is a metal, whose electrons carry and scatter heat, so Slack's estimate is left out."]}, "run_times": {"this_calculation": ["PBEsol relaxation in a fixed cell for the elastic constants, 5 runs (10 atoms, 13×13×13 k-mesh, spin-polarised): from 6.0 min (6 steps) to 8.7 min (5 steps) on 16 vCPUs, summing to 36 min."]}}